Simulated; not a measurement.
{"formula": "SrTiF6", "space_group": "Fm-3m", "property": "lattice thermal conductivity", "of": {"temperature_K": 300}, "method": {"name": "the phonons' Boltzmann equation by relaxation times, with three-phonon and isotope scattering, and wave-like tunnelling between branches, on forces from r²SCAN", "program": "The DFT code and phono3py 4.13, with our own scripts for the force constants", "known_error": "In our tests near 300 K, some in PBEsol, crystals that were too anharmonic for this method or had imaginary modes came out at 0.3 to 4 times the measured value."}, "notes": ["The crystal is taken as perfectly ordered, and any mixing of its elements on one kind of site, as in a solid solution, would usually lower the conductivity, and greatly if their masses differ widely.", "The remaining notes are on the crystal's structure and ground state.", "The gap of a halide in r²SCAN is typically 25 to 35% too narrow, by our tests."], "caution": "Some of these results are doubtful; see the notes after them.", "structure": {"cell": {"a": 8.571}, "sites": [["Sr", "4a", 0, 0, 0], ["Ti", "4b", 0.5, 0.5, 0.5], ["F", "24e", 0.2817, 0, 0]], "relaxed_in": "r²SCAN", "starting_structure": "a calculated one, made by putting other elements into a structure from the Materials Project or the Crystallography Open Database and relaxing it with the learned potential PET-OMat"}, "values": {"conductivity_W_per_m_K": null}, "ground_state": {"method": "r²SCAN", "program": "dft", "energy_above_hull_meV_per_atom": 14, "magnetic_order": "none"}, "notes_on_the_results": {"notes": ["The conductivity isn't settled, since the fitted force constants give imaginary phonons, among them one of 11i cm⁻¹ at X (in the Brillouin zone of Fm-3m), moving the atoms mostly across the wavevector, with 100% of its kinetic energy on F, so the crystal may be unstable at 0 K in this method, though the error from the fit or the k-points can be as large in a soft mode.", "With the imaginary modes simply left out, phono3py gives 0.85 W/(m K) at 300 K, as a mean over directions. That is by relaxation times and tunnelling, and without four-phonon scattering. It may be far off, and counts as no value. In our test in DFT, five real crystals with modes of up to 110i cm⁻¹ came out at 0.3 to 1.9 times their measured conductivities.", "Its harmonic spectrum, by frozen waves, leaves it unsettled whether any mode is imaginary. The lowest came out at 14i cm⁻¹ at Γ.", "The remaining notes are on the crystal's structure and ground state.", "The crystal lies 14 meV per atom above another structure of this formula, one built by analogy with a form of BaTiF₆, in space group R-3m."]}, "run_times": {"this_property": ["Drawing of randomly displaced supercells: 1 s on 4 vCPUs (AMD EPYC).", "r²SCAN single point, 64 runs: from 8 s (24 atoms, 4 k-points) to 26 s (40 atoms, 2×2×2 k-mesh) on 4 vCPUs (AMD EPYC), summing to 16 min.", "r²SCAN single point, 2 runs (40 atoms, 12 k-points): 12 s each on 16 vCPUs (AMD EPYC).", "r²SCAN DFPT permittivity and Born charges with their ground state (8 atoms, 4×4×4 k-mesh, further k-points of its own for the field's response): 13 s on 4 vCPUs (AMD EPYC).", "phono3py, harmonic phonons, after a fit of force constants to given forces (8 atoms, 1,331 q-points): 8 s on 16 vCPUs (AMD EPYC).", "phono3py, phonon Boltzmann transport by relaxation times with three-phonon scattering, after a fit of force constants to given forces (8 atoms, 1,331 q-points): 21 s on 16 vCPUs (AMD EPYC).", "Together these used 81 vCPU-minutes."]}}